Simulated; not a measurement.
{"formula": "TeO3", "space_group": "R-3c", "property": "core-level binding energy in X-ray photoemission", "of": {"line": "Te 3d5/2"}, "method": {"name": "HSE06 without the valence electrons' spin–orbit coupling, with a core electron taken out of one atom in a supercell of 64 atoms, and the valence electrons relaxed (ΔSCF)", "program": "dft", "known_error": "In our tests without moments, this calculation in HSE06 put 15 measured lines of elements past Ti too low by 0.4 to 2.8 eV, so only differences between one element's crystals should be set against measurements."}, "notes": ["The hole leaves the supercell charged. The DFT code adds 0.51 eV for its periodic images, with the electrons' permittivity of 4.4 to 4.9 that it gives in r²SCAN.", "Counted from the valence band's top, an energy tells as much of that top as of the atom's charge, and a spectrum that is counted from the Fermi level would lie higher.", "The energies are the calculation's own, with no measured line to set their scale. In the supercell, the DFT code's search for a lower state of the electrons was off. Satellites, vibrations and surfaces are left out.", "The remaining notes are on the crystal's structure and ground state.", "The gap in r²SCAN is typically 20 to 30% too narrow, by our tests."], "structure": {"cell": {"a": 4.945, "c": 13.079}, "sites": [["Te", "6b", 0, 0, 0], ["O", "18e", 0.3644, 0, 0.25]], "relaxed_in": "r²SCAN", "starting_structure": "a measured one from the Crystallography Open Database"}, "values": {"binding_energy_from_the_valence_band_top_eV": 570.81, "counted_from": "the valence band's top"}, "ground_state": {"method": "r²SCAN", "program": "dft", "energy_above_hull_meV_per_atom": 0, "magnetic_order": "none"}, "notes_on_the_results": {"notes": ["The same calculation in plain r²SCAN gives 574.22 eV. Part of that difference is the core's own, and alike in all of the element's crystals."]}, "run_times": {"this_property": ["HSE06 single point (8 atoms, 128 k-points): 10 s on 16 vCPUs (AMD EPYC).", "r²SCAN DFPT permittivity and Born charges with their ground state (8 atoms, 6×6×6 k-mesh, 6×6×6 k-mesh for the density and further k-points of its own for the field's response): 9 s on 16 vCPUs (AMD EPYC).", "pydefect, image-charge correction: 2 s on 4 vCPUs (AMD EPYC).", "HSE06 ΔSCF core-level binding energy from a ground state and a spin-polarised core-hole run (64 atoms, 16 k-points): 16 min on 16 vCPUs (AMD EPYC).", "r²SCAN single point (8 atoms, 128 k-points): 5 s on 4 vCPUs (AMD EPYC).", "r²SCAN ΔSCF core-level binding energy from a ground state and a spin-polarised core-hole run (64 atoms, 16 k-points): 30 s on 16 vCPUs (AMD EPYC).", "Together these used 4.6 vCPU-hours."]}}